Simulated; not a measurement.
{"formula": "Pd2Pt8Cu", "space_group": "C2/m", "property": "Bader charges", "method": {"name": "r²SCAN, with Bader's analysis of the density", "program": "our DFT code", "known_error": "In our tests on over 100 crystals, our DFT code's and VASP's mean charges of an element differed by 0.01 e in the median, and by about 0.3 e at most, in perchlorates, where our DFT code's match a calculation with all the electrons."}, "notes": ["Sites are numbered by element in the order of the structure's list, and are given only where an element's atoms differ by 0.05 e or more.", "A Bader charge is not an oxidation state: in a salt it's usually smaller, and in an alloy it also counts how the atoms share the space.", "Our own script averages the atoms' charges, and gives any maximum of the density on a bond between two like atoms of a non-metal or metalloid to those atoms.", "Electrons between the atoms, as in an electride, count as an atom's unless the density has a maximum there.", "The values leave out spin–orbit coupling."], "values": {"mean_charges_e": {"Pd": 0.13, "Pt": -0.09, "Cu": 0.47}, "charges_of_unlike_sites_e": {"Pt1": -0.09, "Pt2": -0.02, "Pt3": -0.13}, "mean_basin_volumes_Å3": {"Pd": 13.5, "Pt": 16.8, "Cu": 11.1}}, "structure": {"cell": {"a": 13.347, "b": 5.495, "c": 4.706, "beta": 90.11}, "sites": [["Pd", "4i", 0.1622, 0, 0.8292], ["Pt", "4g", 0, 0.2529, 0], ["Pt", "4i", 0.3397, 0, 0.1763], ["Pt", "8j", 0.1632, 0.2523, 0.3319], ["Cu", "2c", 0, 0, 0.5]], "relaxed_in": "r²SCAN", "starting_structure": "a calculated one from the Alexandria database"}, "ground_state": {"method": "r²SCAN", "program": "our DFT code", "energy_above_hull_meV_per_atom": 83, "magnetic_order": "none"}, "run_times": {"this_property": ["Our DFT code, r²SCAN single point with Bader charges (11 atoms, 540 k-points): 28 s on 16 vCPUs (Intel Xeon)."]}}